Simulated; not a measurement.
{"formula": "Rb2Tl3NpS6", "space_group": "C2/m", "property": "effective masses", "method": {"name": "r²SCAN+rVV10 without spin–orbit coupling or phonons, as the bare bands' conductivity masses, averaged over each edge's carriers at 300 K", "program": "The DFT code and BoltzTraP2 26.3.1"}, "notes": ["A carrier's mass is the harmonic mean over directions.", "The distance to the next band is the least at one k-point, among the states within 0.1 eV of the edge.", "A density-of-states mass gives the effective density of states at 300 K, and can lie under the conductivity mass where a band isn't parabolic.", "Values are capped at 50 mₑ. A heavier mass is only rough, and the interpolation's noise can make it far too light.", "In reality an actinide's 5f bands are much changed by spin–orbit coupling and by correlation, which are left out, so the figures for any edge that is made of them are only a rough guide.", "Coordinates of k are in the reciprocal axes of the conventional cell.", "The remaining notes are on the crystal's structure and ground state.", "Without spin–orbit coupling, a narrow gap in r²SCAN+rVV10 of a compound of Sb, Te, Hg or Tl can be too wide as well as too narrow.", "With spin–orbit coupling a gap in r²SCAN+rVV10 is usually too narrow, so it needn't be nearer the real one than the gap without."], "caution": "Some of these results are doubtful; see the notes after them.", "structure": {"cell": {"a": 7.81, "b": 13.528, "c": 7.187, "beta": 110.64}, "sites": [["Rb", "4g", 0, 0.1676, 0], ["Tl", "2c", 0, 0, 0.5], ["Tl", "4h", 0, 0.3413, 0.5], ["Np", "2b", 0, 0.5, 0], ["S", "4i", 0.3107, 0, 0.2269], ["S", "8j", 0.2027, 0.3714, 0.2135]], "relaxed_in": "r²SCAN+rVV10", "starting_structure": "a calculated one from the Alexandria database"}, "values": {"electron_mass_mₑ": "over 50", "electron_masses_by_direction_mₑ": {"at 2° from the normal to the ab plane": "over 50", "at 2° from a": "over 50", "along b": "over 50"}, "electron_density_of_states_mass_mₑ": 29, "effective_density_of_conduction_states_at_300_K_per_cm3": 3.9e+21, "conduction_bottom_at": "zone-boundary point k = (0.5, 0.5, −0.5)", "distance_to_the_next_conduction_band_eV": 0.28, "hole_mass_mₑ": 1.9, "hole_masses_by_direction_mₑ": {"at 8° from the normal to the ab plane": 1.1, "along b": 2.4, "at 8° from a": 3.0}, "hole_density_of_states_mass_mₑ": 3.9, "effective_density_of_valence_states_at_300_K_per_cm3": 1.9e+20, "valence_top_at": "near k = (0.2, 0, −0.06)", "distance_to_the_next_valence_band_eV": 0.05}, "ground_state": {"method": "r²SCAN+rVV10", "program": "dft", "energy_above_hull_meV_per_atom": 144, "magnetic_order": "none"}, "notes_on_the_results": {"notes": ["Electrons, whose edge lies at the zone-boundary point k = (0.5, 0.5, −0.5): 450 mₑ at 2° from the normal to the ab plane, 540 at 2° from a and 1500 along b, with a harmonic mean of 630. Their density-of-states mass, with all bands and valleys, is 29.0 mₑ. At the edge's own wavevector, the next band lies 0.39 eV higher. Among the states within 0.1 eV of the edge, that vertical distance falls to about 0.28 eV.", "HSE06 puts the conduction bottom at zone-boundary point k = (0, 0, 0.5), so the electrons' masses may differ from these.", "HSE06 puts the valence top at Γ, so the holes' masses may differ from these.", "The gap of these bands, 0.74 eV, is well under HSE06's with spin–orbit coupling, 1.33, so their edges may be other states than the real ones, or have other shapes."], "on_the_method": {"known_error": "We have no test on bands as narrow as its electrons', whose masses depend strongly on the functional, and whose real carriers often hop as small polarons."}}, "run_times": {"this_property": ["r²SCAN+rVV10 single point with band energies, 6 runs (12 atoms, 80 k-points): from 24 s (bands at 46 k-points) to 49 s (bands at 101 k-points) on 16 vCPUs (Intel Xeon), summing to 3.8 min.", "BoltzTraP2, band interpolation and Boltzmann transport (12 atoms, 9 bands, 640 irreducible k-points): 22 s on 4 vCPUs (AMD EPYC).", "Together these used 62 vCPU-minutes."]}}